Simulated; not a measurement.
{"formula": "Cr2MnAuN", "space_group": "Pmm2", "property": "electric field gradients and quadrupole couplings", "method": {"name": "r²SCAN", "program": "dft", "known_error": "These runs use the DFT code's usual PAW data, as the ground state did."}, "notes": ["The gradients are for atoms at rest. Vzz is the tensor's principal value of largest size. A coupling is the size of eQVzz/h, for the isotope's tabulated quadrupole moment Q (Stone, IAEA, INDC(NDS)-0833, 2021). A site's number counts its element's sites in the structure's order.", "Spin–orbit coupling is left out, which can move the gradients at and beside Au. In our tests it moved some heavy elements' by next to nothing, and Bi's in Bi₂Se₃ by over half.", "The gradients are those of the magnetic state, whose order, uneven filling of the orbitals or slight distortion can give a site a gradient or an asymmetry that the structure's symmetry forbids. Where it makes a site's atoms differ, the largest is given. An NQR line leaves out the hyperfine field of that order, which would split it.", "The remaining notes are on the crystal's structure and ground state.", "r²SCAN can give a metal moments that are too large, or that the real one lacks, and can choose the wrong order.", "r²SCAN's large moments on Cr made several metals' volumes over 5% too large in our tests.", "r²SCAN puts the magnetic metals Cr, Fe and Co too low in energy beside many of their compounds, so this crystal's energy above the hull may be too high."], "caution": "Some of these results are doubtful; see the notes after them.", "structure": {"cell": {"a": 3.999, "b": 4.029, "c": 4.034}, "sites": [["Cr", "1a", 0, 0, 0], ["Cr", "1c", 0.5, 0, 0.4656], ["Mn", "1b", 0, 0.5, 0.5232], ["Au", "1d", 0.5, 0.5, 0.994], ["N", "1a", 0, 0, 0.5036]], "relaxed_in": "r²SCAN", "starting_structure": "a calculated one from the Alexandria database"}, "values": {"sites": {"Cr1": {"Vzz_1e21_V_per_m2": -4.46, "asymmetry": 0.15, "isotope": "53Cr", "quadrupole_coupling_size_MHz": 16.2, "highest_NQR_line_MHz": 8.12}, "Cr2": {"Vzz_1e21_V_per_m2": -4.76, "asymmetry": 0.12, "isotope": "53Cr", "quadrupole_coupling_size_MHz": 17.3, "highest_NQR_line_MHz": 8.65}, "Mn": {"Vzz_1e21_V_per_m2": -7.17, "asymmetry": 0.08, "isotope": "55Mn", "quadrupole_coupling_size_MHz": 57.2, "highest_NQR_line_MHz": 17.1}, "Au": {"Vzz_1e21_V_per_m2": -5.34, "asymmetry": 0.98, "isotope": "197Au", "quadrupole_coupling_size_MHz": 70.6, "highest_NQR_line_MHz": 40.6}, "N": {"Vzz_1e21_V_per_m2": 1.52, "asymmetry": 0.2, "isotope": "14N", "quadrupole_coupling_size_MHz": 0.75, "highest_NQR_line_MHz": 0.601}}}, "ground_state": {"method": "r²SCAN", "program": "dft", "energy_above_hull_meV_per_atom": 12, "magnetic_order": "antiferromagnetic"}, "notes_on_the_results": {"notes": ["By Löwdin's projections in the DFT code, Au's d orbitals hold 9.64 electrons, and dxy + dx²−y² − (dxz + dyz)/2 − dz² is +0.01, with z along the axis of Vzz. These counts move charge from anions to cations, so they compare only between sites with like neighbours, and to about 0.03 electron. A positive imbalance makes Vzz more positive, but uneven p orbitals, which aren't counted, often outweigh it.", "The gradient at Au is less sure than the known error says. Those of linear gold(I) were 11 to 38% too small, and those of square-planar gold(III) up to 1.9 mm/s off, most of all where the measured one is near zero.", "At Cr1, Cr2, Mn and N, a coarser mesh of k-points may change the gradient by up to a quarter, or by 0.04 × 10²¹ V/m² where it is small.", "Where the asymmetry is near 1, Vzz's sign and axis say little.", "The remaining notes are on the crystal's structure and ground state.", "The crystal's relaxation began in space group P4/mmm with 5 atoms in the primitive cell, and didn't keep that symmetry."]}, "run_times": {"this_property": ["r²SCAN single point with electric field gradients (10 atoms, 3,072 k-points, spin-polarised): 2.5 min on 16 vCPUs (Intel Xeon).", "r²SCAN single point with electric field gradients on a coarser k-mesh as a check (10 atoms, 1,452 k-points, spin-polarised): 66 s on 16 vCPUs (Intel Xeon).", "r²SCAN single point (10 atoms, 648 k-points, spin-polarised): 1.8 min on 16 vCPUs (Intel Xeon).", "Together these used 87 vCPU-minutes."]}}